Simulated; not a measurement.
{"formula": "BaSrAl4O8", "space_group": "P-31m", "property": "refractive index and optical absorption", "method": {"name": "r²SCAN by independent particles, moved to HSE06's gap, without excitons, local fields, phonons or spin–orbit coupling", "program": "dft", "known_error": "In our tests on 54 crystals with direct gaps over 1.2 eV, it missed the refractive index measured below the gap by 3% on average, while Abbe numbers were about a quarter too high, and absorption near the edge was often only half the measured."}, "notes": ["The onsets share the error of HSE06's gap. In our tests on 19 crystals other than halides to which it gave over 6 eV, HSE06 missed the measured gap, mostly an edge of absorption, by 0.65 eV on average, and was usually too narrow.", "The remaining notes are on the crystal's structure and ground state.", "The gap in r²SCAN is typically 20 to 30% too narrow, by our tests."], "structure": {"cell": {"a": 5.27, "c": 7.903}, "sites": [["Ba", "1a", 0, 0, 0], ["Sr", "1b", 0, 0, 0.5], ["Al", "4h", "1/3", "2/3", 0.2212], ["O", "2c", "1/3", "2/3", 0], ["O", "6k", 0.3629, 0, 0.2871]], "relaxed_in": "r²SCAN", "starting_structure": "a calculated one from the Open Quantum Materials Database"}, "values": {"refractive_index_at_long_wavelengths": 1.68, "electronic_permittivity": 2.82, "refractive_index_at_589_nm": 1.7, "refractive_index_at_589_nm_by_polarisation": {"across c": 1.7, "along c": 1.69}, "birefringence_at_long_wavelengths": 0.004, "birefringence_at_589_nm": 0.004, "abbe_number": 58, "onset_of_direct_absorption_at_1_per_μm_eV": 6.79, "onset_above_band_gap_eV": 0.6, "onset_of_direct_absorption_at_10_per_μm_eV": 7.37, "direct_absorption_at_589_nm_per_μm": 0, "efficiency_of_an_ideal_solar_cell_0.5_μm_thick_by_direct_absorption_percent": 0.0}, "ground_state": {"method": "r²SCAN", "program": "dft", "energy_above_hull_meV_per_atom": 10, "magnetic_order": "none"}, "notes_on_the_results": {"notes": ["Every transition is moved up by 0.97 eV, which makes the least direct gap 6.19 eV, as in HSE06. That is also its band gap.", "The transition across r²SCAN's least direct gap, at Γ, is weak: its Kane energy 2|p|²/m is 0.87 eV, as a mean over polarisations (1.3 across c and 0.00 along c). That is summed over the 2 transitions within about 0.03 eV of the lowest. The first transition at that point whose mean Kane energy is 1 eV or more lies 0.77 eV higher.", "Direct absorption that is under 1 per μm, but can still matter in a thick piece, begins at the least direct gap of 6.19 eV.", "Some polarisation reaches 1 per μm at 6.41 eV, and at 6.92 eV all of them do, a spread of 0.51 eV. By axis, it is first reached at 6.41 eV across c and 6.92 eV along c.", "Up to 13 eV, the mean ε₂, smoothed by 0.1 eV, has peaks of 3.5 at 8.6 eV, 3.2 at 9.7 eV and 2.9 at 12.6 eV.", "The remaining notes are on the crystal's structure and ground state.", "The crystal lies 10 meV per atom above another structure of this formula, one from OQMD in space group Imm2."]}, "run_times": {"this_property": ["HSE06 single point with band energies (14 atoms, 24 k-points, bands at 2 k-points): 13 s on 16 vCPUs (AMD EPYC).", "r²SCAN single point with independent-particle optics (14 atoms, 81 k-points, 92 bands, k·p interpolation between the k-points): 42 s on 4 vCPUs (AMD EPYC).", "r²SCAN single point with independent-particle optics (14 atoms, 81 k-points, 1 k-point for the optics, 37 empty bands): 11 s on 4 vCPUs (AMD EPYC).", "Together these used 7.0 vCPU-minutes."]}}